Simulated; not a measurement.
{"formula": "NH4LiBeF4", "space_group": "Pna2_1", "property": "Seebeck coefficient against doping and temperature", "of": {"carriers": "electrons"}, "method": {"name": "Boltzmann equation at a constant relaxation time, on r²SCAN's bands with spin–orbit coupling", "program": "The DFT code and BoltzTraP2 26.3.1", "known_error": "In our only tests with gaps over 1 eV in r²SCAN, on three oxides and TiCoSb, whose gaps reach 2.2 eV, it fell short of all 14 measured coefficients, typically by a third. Our checks add no k-points between the lines that a note describes, so a value can occasionally be off by several times what they show, above all where many bands cross near an edge, as in a supercell."}, "notes": ["Each mass is that of one parabolic band with as many electrons and the same conductivity or Seebeck coefficient.", "The values without an axis are for grains of all orientations side by side.", "While one sign of carrier conducts, the coefficient depends on how the relaxation time changes with energy, and not on its length. The second set of values has scattering in proportion to the density of states, which in doped crystals missed measurements by more, nearly always falling short, and sometimes had the wrong sign.", "The highest power factor is sought among the dopings of 10¹⁷ to 10²¹ per cm³ that give the coefficient the carriers' own sign, and leave the Fermi level within 0.5 eV of the gap.", "Doping only moves the Fermi level in the static crystal's bands, which is crude at 10²¹ per cm³. Phonon drag and polarons are left out, and whether the crystal can be so doped or so heated isn't calculated.", "The remaining notes are on the crystal's structure and ground state.", "The gap in r²SCAN is typically 20 to 30% too narrow, by our tests."], "values": {"net_doping_per_cm3": [1e+18, 1e+19, 1e+20, 1e+21], "seebeck_coefficient_microvolt_per_K": {"300 K": [-438, -244, -86, null], "600 K": [-527, -331, -149, null], "900 K": [-581, -384, -196, null]}, "seebeck_coefficient_with_scattering_by_density_of_states_microvolt_per_K": {"300 K": [-393, -203, -59, null], "600 K": [-481, -286, -111, null], "900 K": [-533, -336, -152, null]}, "seebeck_coefficient_by_axis_microvolt_per_K": {"a": {"300 K": [-438, -245, -85, null], "600 K": [-526, -330, -147, null], "900 K": [-580, -383, -195, null]}, "b": {"300 K": [null, null, -86, null], "600 K": [null, null, -150, null], "900 K": [-581, -384, -195, null]}, "c": {"300 K": [-438, -244, -86, null], "600 K": [-528, -332, -151, null], "900 K": [-582, -385, -196, null]}}, "conductivity_over_relaxation_time_1e18_per_ohm_m_s": {"300 K": [0.043, 0.43, 4.2, null], "600 K": [0.042, 0.42, 4.2, null], "900 K": [0.041, 0.41, 4.1, null]}, "conductivity_over_relaxation_time_by_axis_1e18_per_ohm_m_s": {"a": {"300 K": [0.041, 0.41, 4.1, null], "600 K": [0.041, 0.41, 4.0, null], "900 K": [0.04, 0.4, 3.9, null]}, "b": {"300 K": [null, null, 4.3, null], "600 K": [null, null, 4.2, null], "900 K": [0.042, 0.42, 4.1, null]}, "c": {"300 K": [0.044, 0.44, 4.3, null], "600 K": [0.043, 0.43, 4.3, null], "900 K": [0.043, 0.43, 4.2, null]}}, "fermi_level_above_the_conduction_band_bottom_eV": {"300 K": [-0.07, 0.0, 0.12, null], "600 K": [-0.19, -0.06, 0.1, null], "900 K": [-0.33, -0.15, 0.07, null]}, "conductivity_mass_in_electron_masses": {"300 K": [0.66, 0.66, 0.67, null], "600 K": [0.67, 0.67, 0.68, null], "900 K": [0.68, 0.68, 0.69, null]}, "seebeck_mass_in_electron_masses": {"300 K": [0.65, 0.65, 0.65, null], "600 K": [0.65, 0.65, 0.65, null], "900 K": [0.66, 0.66, 0.66, null]}, "highest_power_factor_over_relaxation_time_1e10_W_per_m_K2_s": {"300 K": 3.4, "600 K": 9.3, "900 K": 17}, "doping_at_that_power_factor_per_cm3": {"300 K": 4e+19, "600 K": 1e+20, "900 K": 3e+20}, "seebeck_coefficient_at_that_power_factor_microvolt_per_K": {"300 K": -133, "600 K": -132, "900 K": -127}, "gap_of_these_bands_eV": 7.65}, "structure": {"cell": {"a": 8.693, "b": 8.954, "c": 5.108}, "sites": [["Li", "4a", 0.1906, 0.0856, 0], ["Be", "4a", 0.201, 0.9148, 0.5002], ["N", "4a", 0.0029, 0.7338, 0.0108], ["H", "4a", 0.002, 0.2321, 0.3202], ["H", "4a", 0.0103, 0.8254, 0.1298], ["H", "4a", 0.0953, 0.3245, 0.559], ["H", "4a", 0.0988, 0.6681, 0.0414], ["F", "4a", 0.0218, 0.909, 0.4978], ["F", "4a", 0.2395, 0.2698, 0.1224], ["F", "4a", 0.2421, 0.4322, 0.7123], ["F", "4a", 0.2454, 0.5529, 0.1609]], "relaxed_in": "r²SCAN", "starting_structure": "a calculated one from the Materials Cloud three-dimensional crystals database, as copied in the data set Massive Atomic Diversity"}, "ground_state": {"method": "r²SCAN", "program": "dft", "energy_above_hull_meV_per_atom": 0, "magnetic_order": "none"}, "notes_on_the_results": {"notes": ["The bands have a gap of 7.65 eV, against a gap of 7.65 eV without spin–orbit coupling.", "Within 0.3 eV of their bottom, the conduction bands have minima at Γ (one valley).", "The sums count the calculated bands' states within 1.2 eV of the band edges, with BoltzTraP2's limit on the Fermi function's argument (fd._FD_XMAX) set to 60. For the second set, our script finds the mean squared velocity at each energy in bins of 0.005 meV, on up to eight randomly shifted k-meshes.", "BoltzTraP2 interpolated the bands from 220 k-points that symmetry leaves distinct, and misses further points near the edges by about 1 meV. The crystal's lattice planes lie up to 9.0 Å apart, so each k-point near a band edge was put on a line of 12 across the zone, at right angles to those planes. As a check, the sums were repeated with lines of half as many, and with a Fourier series that is smoother from one line to the next, each time with other random shifts. That changes the given tables of Seebeck coefficients and conductivities by 5% or less, with a coefficient's size taken as at least 86 μV/K and at most 500. Any that it changes by over 5%, or doesn't give, is null, as is an axis's coefficient wherever its conductivity is. So is any mass or power factor that rests on one, or itself changes by over 10%, or whose best doping isn't settled.", "A Seebeck coefficient is also null where the Fermi level would lie over 0.5 eV beyond the gap, which wasn't calculated."]}, "run_times": {"this_property": ["r²SCAN+SOC single point with band energies, 3 runs (44 atoms, 24 k-points): from 42 s (bands at 17 k-points) to 99 s (bands at 53 k-points) on 16 vCPUs (Intel Xeon), summing to 3.1 min.", "r²SCAN+SOC single point with band energies (44 atoms, 24 k-points, bands at 156 k-points): 6.9 min on 16 vCPUs (Intel Xeon).", "BoltzTraP2, band interpolation and Boltzmann transport, 3 runs (44 atoms, 58 bands): from 43 s to 78 s (both of those: 220 irreducible k-points) on 4 vCPUs (AMD EPYC), summing to 2.9 min.", "BoltzTraP2, band interpolation and search for valleys (44 atoms, 58 bands, 70 irreducible k-points): 3 s on 4 vCPUs (AMD EPYC).", "Together these used 2.8 vCPU-hours."]}}